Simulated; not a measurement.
{"formula": "DyRh3B", "space_group": "Pm-3m", "property": "relaxed structure and formation energy", "method": {"name": "r²SCAN", "program": "our DFT code", "known_error": "On compounds of trivalent lanthanides with 4f in the core in our tests, it missed measured volumes by 1.5% and five formation enthalpies by 0.1 eV per atom on average. Its competing phases and elements may have used one too. Put on one zero, their energies agreed within 0.13 meV per atom in nine of ten, but about one magnetic run in fifty ended in another state."}, "notes": ["A learned potential took the relaxation's first steps, and DFT finished it. No distortion of lower symmetry was looked for, except any that an order of spins or orbitals brings, so the crystal may be unstable against one.", "The hull is built from a list of measured and predicted phases of these elements, in the same method. Most of those were relaxed by a learned potential and then loosely by DFT, which in a few left the potential's cell as it was.", "The states at the Fermi level are averaged over about 0.1 eV.", "The formation energy is relative to hcp Dy (taken without spin, though weak 5d moments would lower it by about 20 meV per atom), fcc Rh and α-rhombohedral B.", "Our list of phases has no other structure of this formula, so none was compared.", "Dy is calculated as trivalent, with its 4f electrons held in the core, so their moment and levels are left out. Its PAW file is pslibrary's, regenerated with an added f projector that was set by agreement with VASP.", "Holding 4f in the core leaves false steps in formation energy from one lanthanide to the next. The energy above the hull mostly cancels these steps. A frozen 4f shell overstates the lanthanides' contraction. In our r²SCAN tests against measured cells, insulators' volumes were typically 2% too large with Pr or Nd and 1 to 2% too small with Dy to Tm, against 0.5% too large with Y, La or Lu."], "caution": "Some of these results are doubtful; see the notes after them.", "values": {"formation_energy_eV_per_atom": -0.865, "energy_above_hull_meV_per_atom": 0, "band_gap_eV": 0.0, "states_at_fermi_level_per_eV_per_atom": 0.61, "unenhanced_sommerfeld_coefficient_mJ_per_K2_per_mol_of_atoms": 1.45, "density_g_per_cm3": 11.06, "volume_Å3_per_atom": 14.47, "magnetic_order_without_4f_moments": "ferromagnetic", "kind_of_order_is_decided_in_this_method": false, "net_moment_without_4f_moments_μB_per_formula_unit": 0.51, "dimensions_of_bonding": 3, "is_polar": false, "nearest_neighbours_Å": {"Rh–B": 2.08, "Dy–Rh": 2.95}, "neighbours": {"Dy": "12 Rh at 2.95 Å [cuboctahedron]", "Rh": "2 B at 2.08 Å (180° apart), 4 Dy at 2.95 Å and 8 Rh at 2.95 Å", "B": "6 Rh at 2.08 Å [BRh₆ octahedron]"}, "lowest_mixture_of_other_formulas": [{"formula": "Dy5Rh15B4", "space_group": "P4/mmm", "share_of_atoms": 0.8, "formation_energy_eV_per_atom": -0.818, "structure_is_by_analogy": true}, {"formula": "DyRh3B2", "space_group": "P6/mmm", "share_of_atoms": 0.2, "formation_energy_eV_per_atom": -0.79, "structure_is_from": "the Materials Project"}], "energy_above_that_mixture_meV_per_atom": -53}, "measured": ["Measured at an unlisted temperature: a = 4.168 Å (Takei and Shishido, Journal of the Less Common Metals, 1984; COD 1511092). The relaxed volume is 0.1% smaller.", "Measured: volume 14.48 Å³/atom (diffraction)."], "structure": {"cell": {"a": 4.167}, "sites": [["Dy", "1a", 0, 0, 0], ["Rh", "3c", 0, 0.5, 0.5], ["B", "1b", 0.5, 0.5, 0.5]], "relaxed_in": "r²SCAN", "before_relaxation": {"source": "a measured one from the Crystallography Open Database", "space_group": "Pm-3m", "cell": {"a": 4.168}, "sites": [["Dy", "1a", 0, 0, 0], ["Rh", "3c", 0, 0.5, 0.5], ["B", "1b", 0.5, 0.5, 0.5]]}}, "notes_on_the_results": {"notes": ["The relaxed crystal is itself among the listed phases, one from the Materials Project, and the Materials Project or the COD lists a sample in its space group.", "The magnetic order is undecided, since the lowest states are too close to rank with confidence. DFT often gives a metal weak moments, outside its 4f shells, that the real one lacks, so this one's may not be real."]}, "run_times": {"relaxation_and_ground_state": ["Our DFT code, r²SCAN single point, 12 runs: from 4 s (5 atoms, 686 k-points, light settings) to 22 s (10 atoms, 7×7×7 k-mesh, spin-polarised, light settings) on 4 vCPUs (AMD EPYC), summing to 2.1 min.", "Our DFT code, r²SCAN relaxation (5 atoms, 500 k-points, 5 steps): 10 s on 4 vCPUs (AMD EPYC).", "Our DFT code, r²SCAN single point with band energies (5 atoms, 1,372 k-points, bands at 118 k-points, spin-polarised): 16 s on 4 vCPUs (AMD EPYC).", "Together these used 10 vCPU-minutes."]}}